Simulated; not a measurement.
{"formula": "Bi2ZnZrO6", "space_group": "R3", "property": "Seebeck coefficient against doping and temperature", "of": {"carriers": "holes"}, "method": {"name": "Boltzmann equation at a constant relaxation time, on HSE06's bands with spin–orbit coupling, as our own script fitted them to its levels and r²SCAN's", "program": "The DFT code and BoltzTraP2 26.3.1", "known_error": "In our only tests with gaps over 1 eV in r²SCAN, on three oxides and TiCoSb, whose gaps reach 2.2 eV, it fell short of all 14 measured coefficients, typically by a third."}, "notes": ["BoltzTraP2 interpolated the bands from 429 k-points that symmetry leaves distinct, and misses further points near the edges by about 2 meV.", "Each mass is that of one parabolic band with as many holes and the same conductivity or Seebeck coefficient.", "The values without an axis are for grains of all orientations side by side.", "While one sign of carrier conducts, the coefficient depends on how the relaxation time changes with energy, and not on its length. The second set of values has scattering in proportion to the density of states, which in doped crystals missed measurements by more, nearly always falling short, and sometimes had the wrong sign.", "Doping only moves the Fermi level in the static crystal's bands, which is crude at 10²¹ per cm³. Phonon drag and polarons are left out, and whether the crystal can be so doped or so heated isn't calculated.", "The remaining notes are on the crystal's structure and ground state.", "With spin–orbit coupling a gap in r²SCAN is usually too narrow, so it needn't be nearer the real one than the gap without."], "caution": "Some of these results are doubtful; see the notes after them.", "structure": {"cell": {"a": 5.761, "c": 14.417}, "sites": [["Bi", "3a", 0, 0, 0], ["Bi", "3a", 0, 0, 0.4999], ["Zn", "3a", 0, 0, 0.2215], ["Zr", "3a", 0, 0, 0.7154], ["O", "9b", 0.0991, 0.3549, 0.7763], ["O", "9b", 0.0974, 0.7345, 0.2766]], "relaxed_in": "r²SCAN", "starting_structure": "a calculated one from the Alexandria database"}, "values": {"net_doping_per_cm3": [1e+18, 1e+19, 1e+20, 1e+21], "seebeck_coefficient_microvolt_per_K": {"300 K": [775, 577, 379, 186], "600 K": [833, 634, 436, 238], "900 K": [854, 656, 458, 258]}, "seebeck_coefficient_with_scattering_by_density_of_states_microvolt_per_K": {"300 K": [733, 535, 339, 156], "600 K": [818, 620, 422, 228], "900 K": [857, 658, 460, 264]}, "seebeck_coefficient_by_axis_microvolt_per_K": {"a": {"300 K": [771, 572, 375, 182], "600 K": [829, 631, 432, 234], "900 K": [850, 652, 453, 253]}, "c": {"300 K": [797, 599, 401, 204], "600 K": [848, 650, 451, 252], "900 K": [871, 672, 474, 274]}}, "conductivity_over_relaxation_time_1e18_per_ohm_m_s": {"300 K": [0.0099, 0.099, 0.99, 9.5], "600 K": [0.0081, 0.081, 0.81, 7.8], "900 K": [0.0068, 0.068, 0.68, 6.6]}, "conductivity_over_relaxation_time_by_axis_1e18_per_ohm_m_s": {"a": {"300 K": [0.012, 0.12, 1.2, 12], "600 K": [0.0098, 0.098, 0.98, 9.4], "900 K": [0.0081, 0.081, 0.8, 7.8]}, "c": {"300 K": [0.005, 0.05, 0.5, 5.1], "600 K": [0.0047, 0.047, 0.47, 4.7], "900 K": [0.0042, 0.042, 0.42, 4.2]}}, "fermi_level_below_the_valence_band_top_eV": {"300 K": [-0.17, -0.11, -0.05, 0.02], "600 K": [-0.4, -0.28, -0.16, -0.03], "900 K": [-0.64, -0.46, -0.28, -0.09]}, "conductivity_mass_in_electron_masses": {"300 K": [2.8, 2.8, 2.9, 3.0], "600 K": [3.5, 3.5, 3.5, 3.6], "900 K": [4.2, 4.2, 4.2, 4.3]}, "seebeck_mass_in_electron_masses": {"300 K": [8.9, 8.9, 8.8, 8.5], "600 K": [6.9, 6.9, 6.9, 6.6], "900 K": [5.5, 5.5, 5.4, 5.2]}, "highest_power_factor_over_relaxation_time_1e10_W_per_m_K2_s": {"300 K": 33, "600 K": 44, "900 K": 44}, "doping_at_that_power_factor_per_cm3": {"300 K": 1e+21, "600 K": 1e+21, "900 K": 1e+21}, "seebeck_coefficient_at_that_power_factor_microvolt_per_K": {"300 K": 186, "600 K": 238, "900 K": 258}, "gap_of_these_bands_eV": 3.79}, "ground_state": {"method": "r²SCAN", "program": "dft", "energy_above_hull_meV_per_atom": 74, "magnetic_order": "none"}, "notes_on_the_results": {"notes": ["The bands are r²SCAN's, corrected by a fit to HSE06's own levels at 72 k-points. Near the edges the fit misses a point that is left out of it by about 10 meV, on average.", "The bands have a gap of 3.79 eV, against a gap of 3.05 eV in r²SCAN with spin–orbit coupling.", "Within 0.3 eV of their top, the valence bands have maxima at a point near k = (0.15, 0.15, 1.32) (4 valleys, in one spin–orbit branch), at a point near k = (0.14, 0.17, 1.26) (one valley, in one spin–orbit branch, 0.01 eV lower), at the zone-boundary point k = (0, 0, 1.5) (one valley, 0.04 eV lower) and at a point near k = (0.19, −0.04, 1.48) (one valley, in one spin–orbit branch, 0.09 eV lower). Here k is in the reciprocal axes of the conventional cell. Valleys with a barrier of under 15 meV between them count as one. Where the coupling parts the spins, a valley that is named for a point may lie beside it.", "The highest power factor is sought among the dopings of 10¹⁷ to 10²¹ per cm³ that give the coefficient the carriers' own sign, and leave the Fermi level within 0.5 eV of the gap. At 300, 600 and 900 K it is still rising at one of those limits.", "The remaining notes are on the crystal's structure and ground state.", "Without spin–orbit coupling, a wide gap in r²SCAN of an oxide of Bi is typically within about 10% of the measured edge of absorption."]}, "run_times": {"this_property": ["r²SCAN+SOC single point with band energies, 6 runs (10 atoms, 4×4×4 k-mesh): from 7 s (bands at 43 k-points) to 59 s (bands at 152 k-points) on 16 vCPUs, summing to 2.5 min.", "r²SCAN+SOC single point with band energies (10 atoms, 4×4×4 k-mesh, bands at 6 k-points): 19 s on 4 vCPUs (Intel Xeon).", "Gaussian-process model of a hybrid's correction to the bands, 4 runs: 2 s each on 4 vCPUs (AMD EPYC), summing to 8 s.", "HSE06+SOC single point with band energies, 3 runs (10 atoms, 3×3×3 k-mesh, light settings): from 2.3 min to 4.2 min (both of those: bands at 20 k-points) on 16 vCPUs (Intel Xeon), summing to 9.6 min.", "BoltzTraP2, band interpolation and Boltzmann transport (10 atoms, 12 bands, 429 irreducible k-points): 5 s on 4 vCPUs (AMD EPYC).", "BoltzTraP2, band interpolation and search for valleys (10 atoms, 12 bands, 429 irreducible k-points): 3 s on 4 vCPUs (AMD EPYC).", "Together these used 3.3 vCPU-hours."]}}